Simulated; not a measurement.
{"formula": "YbZnPb", "space_group": "P6_3mc", "property": "optical response and colour of a metal", "method": {"name": "r²SCAN", "program": "dft", "known_error": "In our tests on 21 metals, its reflectance near 633 nm missed the measured one by 4 percentage points in the median, but by 19 to 28 in copper, TiN and AuAl₂, and in an earlier test by 38 in VN."}, "notes": ["The spectrum is that of independent particles, without local fields or spin–orbit coupling. The free electrons' damping isn't calculated, but taken as 0.1 eV. The transitions between bands are smeared by 0.1 eV, and their lifetimes, which would smooth peaks and dips, are left out.", "A reflectance is a flat surface's at normal incidence, and the colour is that of its mirror reflection in daylight. They and ε are means over polarisations. The film is free-standing and has that mean ε, and the sunlight is AM1.5G. The sphere is far smaller than the wavelength, and a value for a range is a mean over photon energy.", "Correlation, which makes the electrons of a narrow f band heavier, is left out, so the real plasma energies are probably lower. r²SCAN misplaces the f levels of Yb, so the transitions from or to them are unreliable.", "The lowest plasmon is taken as the first energy at which ε₁ rises through zero with an ε₂ under 2, or under 5 if that zero is sharp. The strongest peak of energy loss can lie far higher. Over 8 eV ε₁ often grazes zero, so the plasmon can be many eV wide, and another zero could have counted. Its energy hasn't been tested against measurement.", "The remaining notes are on the crystal's structure and ground state.", "r²SCAN binds trivalent Yb too weakly, by about 0.6 eV for each Yb atom beyond its usual error, and divalent YbCl₂ by 0.4, in our tests against measurement. It also puts Yb's filled 4f levels too high, which narrows the gap of a compound of divalent Yb or closes it."], "caution": "The crystal's structure or ground state is in some doubt; see the notes after the results.", "values": {"unscreened_plasma_energy_of_free_electrons_eV": 2.31, "least_unscreened_plasma_energy_over_polarisations_eV": 1.51, "polarisation_of_plasmon_and_onset": "across c", "lowest_plasmon_eV": 12.02, "interband_onset_eV": null, "reflectance_percent": {"450 nm": 64, "550 nm": 64, "633 nm": 53, "650 nm": 51}, "permittivity_at_633_nm": {"ε1": 25, "ε2": 23}, "interband_ε2": {"0.5 eV": 31, "0.75 eV": 31, "1 eV": 21, "1.25 eV": 23, "1.5 eV": 20, "2 eV": 27, "3 eV": 16, "5 eV": 5.8}, "colour_CIELAB": {"L*": 83, "a*": -7, "b*": -2, "C*": 7}, "sunlight_absorbed_by_an_opaque_piece_percent": 45, "daylight_through_a_10_nm_film_percent": 10, "width_of_hyperbolic_range_eV": 0.0, "absorption_of_a_small_sphere_in_water_um2_per_um3": {"400 to 700 nm": 9.1, "700 to 1350 nm": 3.9}, "mean_interband_ε2_from_800_to_2500_nm": 25}, "structure": {"cell": {"a": 4.711, "c": 7.506}, "sites": [["Yb", "2a", 0, 0, 0], ["Zn", "2b", "1/3", "2/3", 0.1854], ["Pb", "2b", "1/3", "2/3", 0.777]], "relaxed_in": "r²SCAN", "starting_structure": "a calculated one from the Materials Project"}, "ground_state": {"method": "r²SCAN", "program": "dft", "energy_above_hull_meV_per_atom": 0, "magnetic_order": "none"}, "notes_on_the_results": {"notes": ["The free electrons' plasma energy is 2.31 eV (2.6 across c and 1.5 along c). The plasmon is given for light polarised across c, where the crystal conducts best. That polarisation's ε₁ first rises through zero at 0.34 eV, but with an ε₂ of 49 that is too damped to count as a plasmon. The lowest zero that is sharp, or has little loss, is the plasmon at 12.02 eV.", "Up to 8 eV, the mean ε₂ of the transitions between bands has local peaks of 31 at 0.6 eV and 47 at 2.2 eV. For light polarised across c, the ε₂ of the transitions between bands is already over 1 at 0.3 eV, the lowest energy that is looked at, so no onset is given. A clear window, in which it stays under 1 just above the plasmon, is looked for only where the plasmon lies under 5 eV.", "At 633 nm, depending on the polarisation, it reflects 52% across c and 55% along c, a contrast of 3 points.", "Between 0.5 and 5 eV, a small sphere of it in water absorbs with its most prominent peak at 1.60 eV, where its cross-section for each volume is 4.7 μm² per μm³ and ε is 12 + 19i for the polarisation that absorbs most. By 5 eV that cross-section has risen further, to 82. The sphere's plasmon needs ε₁ near −3.5 and a small ε₂.", "The remaining notes are on the crystal's structure and ground state.", "Learned potentials relaxed some other structures of this formula and put them higher, and DFT didn't calculate them, so one may still be lower.", "Spin–orbit coupling takes the ground state's density of states at the Fermi level from 0.25 to 0.83 per eV per atom. So large a change may come from a sharp peak, and is then unreliable."]}, "run_times": {"this_property": ["r²SCAN single point with independent-particle optics (6 atoms, 486 k-points, 51 empty bands): 19 min on 4 vCPUs (AMD EPYC)."]}}